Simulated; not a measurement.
{"property": "hyperfine couplings of a paramagnetic defect, as ESR and ENDOR would see them", "host": "wurtzite GaN", "formula": "GaN", "defect": "Al on a site of Ga next to an interstitial N", "symbol": "Al_Ga–N_i", "charge": 2, "spin_S": "1/2", "method": "Every coupling is calculated by DFT, and not measured, in the plane-wave PAW program VASP 6.6.1 (a patched build), with the tensors as in Szász, Hornos, Marsman and Gali (Phys. Rev. B 88, 075202). Each is under its method's name: the screened hybrid HSE06; DD-PBE0, an unscreened hybrid with a share of 1/ε∞ = 0.184 of exact exchange (with ε∞ from r²SCAN in our DFT code); the meta-GGA r²SCAN; or the GGA PBEsol. With less exact exchange a trapped carrier tends to spread further. The cell has 156 sites, on r²SCAN's lattice from our DFT code, with the Γ point alone, a cutoff of 405 eV and the PAW files Al_GW, Ga_d_GW and N. The starting structure and the spin came from an earlier search over sites, shapes and spins, in r²SCAN and HSE06 in our DFT code. HSE06 relaxed it at that spin, aiming at forces under 0.05 eV/Å. Each method was then made self-consistent at that one structure and spin, from HSE06's orbitals. To show the one k-point's error, which is probably smaller in the hybrids, PBEsol was also run on a 2×2×2 Monkhorst–Pack mesh. The contact term includes VASP's perturbative term for the core's polarisation at N, which VASP finds with a GGA's potential in every method. It leaves out the frozen core's polarisation at Al and Ga. The calculation is scalar-relativistic, with no spin–orbit coupling, and so has no g shift and no orbital term. It has no vibrations either. Nuclear spins, moments and abundances are from EasySpin's table, after Stone (IAEA INDC(NDS)-0658 and 0650).", "lab_check": "For nuclei other than transition-metal guests' own, the method passed its check against 73 measured couplings of 45 centres: HSE06's median error in a coupling's size was 7%, with 65 within 30%. DD-PBE0's was 7%, r²SCAN's 10% and PBEsol's 19%. HSE06's median error in 16 measured quadrupole couplings' sizes was 8%, and 58 of 71 centres had the point group of their source's model. Signs weren't checked, and many of the measured values were read from abstracts or from others' tables. Another 8 measured centres have no finished calculation.", "known_error": "In tests in HSE06 on a few centres, the largest coupling of the atom with the most spin changed by up to 7% in a cell twice as large (5 centres, in SiC, AlN, Si₃N₄ and HfO₂), by up to 3% with a higher cutoff and finer grids (9 centres), and by under 1% when relaxed further (10). In the first two of those tests, weaker couplings changed by up to 11% and 6%. All of those were at the Γ point. For five more centres in smaller cells of InGaZnO₄, In₂O₃ and ZnO, three of them at a mean-value point, the higher cutoff and finer grids changed none by over 4%. In narrower gaps the spin reaches further, and the errors are larger: for Se⁺ in Si, in PBEsol, 512 sites on a mesh changed the nearest Si's coupling by about 20%, and a weaker one by over a factor of two. Each PAW file was tested on a few small radicals or free ions, against all-electron X2C in PySCF in the same functional, with the coupling's operator by our own code. Each isotope below has VASP's error in a for the worst test with s-like spin, and for the worst with pure p or d spin, whose a comes from polarisation alone, where there was such a test. Those errors are percentages of the all-electron HSE06 value, and a positive one lies on the side away from zero. With p or d spin, much of r²SCAN's and PBEsol's difference from HSE06 in a is this error in the core's treatment, so b and the atoms' spins compare the functionals more fairly. The field gradients weren't tested in that way. Quadrupole couplings of B, Zn, Ga, Ge and In may be somewhat off. Searching 61 defects again, with three times the random moves, found a lower state at 7 of their 183 stable charges (4%).", "definitions": "Couplings are for H = S·A·I, with the state's whole spin S, and include the sign of the isotope's magnetic moment. The isotropic part a is the contact term. The axial part b is half of the dipolar principal value of largest size, so an axial tensor has a + 2b along its axis and a − b across it. At g = 2, 28.0 MHz splits a line by 1 mT. Vzz is the electric field gradient's principal value of largest size, and η is |Vxx − Vyy|/|Vzz|. In the methods other than HSE06, b and Vzz are from the principal values whose axes lie nearest to HSE06's. An atom's spin is the net spin, in electrons, of all the space that is nearer to it than to any other atom, so a vacancy's is shared among its neighbours. The parts by angular momentum are those within its PAW sphere, which misses much of a diffuse orbital and can take in some of a neighbour's. Places are in Å from the defect's middle. They and the axes are in the Cartesian frame of the primitive cell below. A small v is a vacancy.", "notes": ["The quadrupole coupling of Al may be somewhat too small, through its PAW file."], "structure_in_HSE06": {"in_words": "One Al lies 0.64 Å from a 4-fold site of Ga, with 4 N at 1.84 to 1.91 Å. One N lies 0.75 Å from a 4-fold site of N, with 1 N at 1.18 Å and 1 Al at 1.91 Å. Those two atoms are 1.91 Å apart. Of the host's other atoms, these have drawn apart: Ga–N from 1.95 to 2.60 Å.", "atoms_as_element_x_y_z_spin": ["N -0.11 0.07 0.95 0.53", "Al 0.11 -0.07 -0.95 0.01", "N 0.10 -0.44 1.99 0.27", "N 0.10 1.77 -1.07 0.00", "N 1.68 -1.03 -1.01 0.02", "N -1.48 -1.03 -1.02 0.00", "N 0.10 -0.11 -3.47 0.00", "Ga 0.09 2.13 2.42 0.00", "Ga -1.80 -1.22 2.47 0.02"]}, "spin_on_all_atoms_by_element": {"HSE06": {"Al": 0.01, "Ga": 0.07, "N": 0.92}, "DD-PBE0": {"Al": 0.01, "Ga": 0.07, "N": 0.91}, "r²SCAN": {"Al": 0.01, "Ga": 0.08, "N": 0.91}, "PBEsol": {"Al": 0.01, "Ga": 0.09, "N": 0.89}, "PBEsol on the mesh": {"Al": 0.01, "Ga": 0.09, "N": 0.89}}, "isotopes": {"¹⁴N": {"I": "1", "γ/2π_MHz/T": 3.078, "Q_barn": 0.02044, "natural_abundance_percent": 99.632, "tests_on_radicals": {"with s-like spin": {"all_electron_a_in_HSE06_MHz": 127, "VASP's_error_percent": {"HSE06": 2, "r²SCAN": 13, "PBEsol": 5}}, "with pure p spin": {"all_electron_a_in_HSE06_MHz": 26.2, "VASP's_error_percent": {"HSE06": 6, "r²SCAN": 67, "PBEsol": 22}}, "VASP's_error_in_b_in_HSE06_percent": 3}}, "²⁷Al": {"I": "5/2", "γ/2π_MHz/T": 11.103, "Q_barn": 0.1466, "natural_abundance_percent": 100.0, "tests_on_radicals": {"with s-like spin": {"all_electron_a_in_HSE06_MHz": 640, "VASP's_error_percent": {"HSE06": -1, "r²SCAN": -5, "PBEsol": 0}}, "with pure p spin": {"all_electron_a_in_HSE06_MHz": -118, "VASP's_error_percent": {"HSE06": 4, "r²SCAN": 11, "PBEsol": -4}}, "VASP's_error_in_b_in_HSE06_percent": 0}}, "⁶⁹Ga": {"I": "3/2", "γ/2π_MHz/T": 10.248, "Q_barn": 0.171, "natural_abundance_percent": 60.108, "tests_on_radicals": {"with s-like spin": {"all_electron_a_in_HSE06_MHz": 1783, "VASP's_error_percent": {"HSE06": -1, "r²SCAN": -3, "PBEsol": 0}}, "with pure p spin": {"all_electron_a_in_HSE06_MHz": -310, "VASP's_error_percent": {"HSE06": 22, "r²SCAN": 31, "PBEsol": 5}}, "VASP's_error_in_b_in_HSE06_percent": -2}}}, "about_the_shells": "No symmetry was imposed on the runs. The approximate point group has those of the crystal's operations that keep the nearby atoms within 0.07 Å (0.2 Å in a flexible network, if its bonds match), and the main spins and their couplings within 15%, in HSE06 or on a mesh if one was run. Spins and tensors are averaged over it, since the supercell and its k-point often have less symmetry than the defect. Where they split like nuclei by more than that, the group found is too low. A shell is the nuclei of one element that lie about as far from the defect's middle and whose principal values match within about 5% of the largest, by symmetry or by chance. Its values are their mean, and its place, neighbours and axis are those of one of them. Only the defect's own atoms, those with the most spin and the most strongly coupled are given, and none that lies nearly as close to the defect's image in the next cell. The values are for one frozen structure, whose spin can be gathered on fewer atoms than ESR finds. A real centre that hops or tunnels between like distortions shows their average, and one on another of the host's sites may differ.", "approximate_point_group": "C1", "shells": [{"nucleus": "¹⁴N", "count": 1, "role": "the defect's own and the one with the most spin in HSE06", "place_Å": "-0.11 0.07 0.95", "neighbours": "1 N at 1.18 Å and 1 Al at 1.91 Å", "spin_on_each_atom": {"HSE06": 0.533, "DD-PBE0": 0.522, "r²SCAN": 0.519, "PBEsol": 0.484, "PBEsol on the mesh": 0.485}, "spin_in_its_sphere_in_HSE06": {"s": 0.012, "p": 0.363}, "isotropic_a_MHz": {"HSE06": 18.6, "DD-PBE0": 15.9, "r²SCAN": 28.5, "PBEsol": 10.1, "PBEsol on the mesh": 10.1}, "core's_part_of_a_in_HSE06_MHz": -30.5, "axial_b_MHz": {"HSE06": 30.2, "DD-PBE0": 29.5, "r²SCAN": 29.7, "PBEsol": 26.3, "PBEsol on the mesh": 26.3}, "principal_values_in_HSE06_MHz": [78.9, -12.9, -10.4], "axis_of_b_in_HSE06": "0.96 -0.14 -0.22", "quadrupole_coupling_eQVzz/h_MHz": {"HSE06": 5.34, "DD-PBE0": 5.24, "r²SCAN": 5.06, "PBEsol": 4.81, "PBEsol on the mesh": 4.82}, "η_in_HSE06": 0.05}, {"nucleus": "²⁷Al", "count": 1, "role": "the defect's own", "place_Å": "0.11 -0.07 -0.95", "from_the_nearest_atom_with_the_most_spin_Å": 1.91, "neighbours": "4 N at 1.84 to 1.91 Å", "spin_on_each_atom": {"HSE06": 0.012, "DD-PBE0": 0.013, "r²SCAN": 0.011, "PBEsol": 0.015, "PBEsol on the mesh": 0.015}, "spin_in_its_sphere_in_HSE06": {"s": 0.001, "p": 0.003, "d": 0.004}, "isotropic_a_MHz": {"HSE06": 6.18, "DD-PBE0": 6.95, "r²SCAN": 6.75, "PBEsol": 10.5, "PBEsol on the mesh": 10.4}, "axial_b_MHz": {"HSE06": 3.17, "DD-PBE0": 3.18, "r²SCAN": 3.0, "PBEsol": 3.16, "PBEsol on the mesh": 3.21}, "principal_values_in_HSE06_MHz": [12.5, 3.17, 2.86], "axis_of_b_in_HSE06": "0.04 -0.01 1.00", "quadrupole_coupling_eQVzz/h_MHz": {"HSE06": 19.6, "DD-PBE0": 19.3, "r²SCAN": 18.4, "PBEsol": 18.1, "PBEsol on the mesh": 18.0}, "η_in_HSE06": 0.16}, {"nucleus": "⁶⁹Ga", "count": 1, "place_Å": "1.96 -1.21 2.42", "from_the_nearest_atom_with_the_most_spin_Å": 2.84, "neighbours": "4 N at 1.89 to 2.06 Å", "spin_on_each_atom": {"HSE06": 0.039, "DD-PBE0": 0.04, "r²SCAN": 0.041, "PBEsol": 0.044, "PBEsol on the mesh": 0.044}, "spin_in_its_sphere_in_HSE06": {"s": 0.005, "p": 0.033, "d": 0.009}, "isotropic_a_MHz": {"HSE06": 64.3, "DD-PBE0": 71.1, "r²SCAN": 94.6, "PBEsol": 117, "PBEsol on the mesh": 118}, "axial_b_MHz": {"HSE06": 23.9, "DD-PBE0": 24.4, "r²SCAN": 24.8, "PBEsol": 25.7, "PBEsol on the mesh": 25.8}, "principal_values_in_HSE06_MHz": [112, 40.8, 40.0], "axis_of_b_in_HSE06": "0.84 -0.46 0.30", "quadrupole_coupling_eQVzz/h_MHz": {"HSE06": 67.2, "DD-PBE0": 66.3, "r²SCAN": 63.9, "PBEsol": 61.9, "PBEsol on the mesh": 61.9}, "η_in_HSE06": 0.03}, {"nucleus": "⁶⁹Ga", "count": 1, "place_Å": "-1.80 -1.22 2.47", "from_the_nearest_atom_with_the_most_spin_Å": 2.62, "neighbours": "4 N at 1.88 to 2.12 Å", "spin_on_each_atom": {"HSE06": 0.021, "DD-PBE0": 0.022, "r²SCAN": 0.023, "PBEsol": 0.026, "PBEsol on the mesh": 0.026}, "spin_in_its_sphere_in_HSE06": {"s": 0.002, "p": 0.015, "d": 0.006}, "isotropic_a_MHz": {"HSE06": 36.0, "DD-PBE0": 39.2, "r²SCAN": 52.9, "PBEsol": 62.1, "PBEsol on the mesh": 65.9}, "axial_b_MHz": {"HSE06": 12.4, "DD-PBE0": 12.8, "r²SCAN": 13.0, "PBEsol": 13.9, "PBEsol on the mesh": 13.8}, "principal_values_in_HSE06_MHz": [60.8, 24.2, 23.0], "axis_of_b_in_HSE06": "0.82 0.48 -0.32", "quadrupole_coupling_eQVzz/h_MHz": {"HSE06": 80.9, "DD-PBE0": 80.2, "r²SCAN": 78.0, "PBEsol": 76.3, "PBEsol on the mesh": 76.2}, "η_in_HSE06": 0.07}, {"nucleus": "¹⁴N", "count": 1, "place_Å": "0.10 -0.44 1.99", "from_the_nearest_atom_with_the_most_spin_Å": 1.18, "neighbours": "1 N at 1.18 Å and 2 Ga at 2.06 to 2.12 Å", "spin_on_each_atom": {"HSE06": 0.27, "DD-PBE0": 0.27, "r²SCAN": 0.267, "PBEsol": 0.262, "PBEsol on the mesh": 0.262}, "spin_in_its_sphere_in_HSE06": {"s": 0.004, "p": 0.169}, "isotropic_a_MHz": {"HSE06": 2.51, "DD-PBE0": 1.88, "r²SCAN": 9.56, "PBEsol": 1.34, "PBEsol on the mesh": 1.33}, "core's_part_of_a_in_HSE06_MHz": -14.8, "axial_b_MHz": {"HSE06": 16.9, "DD-PBE0": 16.6, "r²SCAN": 16.4, "PBEsol": 14.8, "PBEsol on the mesh": 14.9}, "principal_values_in_HSE06_MHz": [36.3, -16.0, -12.8], "axis_of_b_in_HSE06": "0.93 -0.23 -0.30", "quadrupole_coupling_eQVzz/h_MHz": {"HSE06": 4.46, "DD-PBE0": 4.3, "r²SCAN": 4.12, "PBEsol": 3.72, "PBEsol on the mesh": 3.73}, "η_in_HSE06": 0.16}, {"nucleus": "⁶⁹Ga", "count": 1, "place_Å": "3.31 -3.85 2.28", "from_the_nearest_atom_with_the_most_spin_Å": 5.36, "neighbours": "4 N at 1.92 to 1.97 Å", "spin_on_each_atom": {"HSE06": 0.002, "DD-PBE0": 0.002, "r²SCAN": 0.002, "PBEsol": 0.003, "PBEsol on the mesh": 0.003}, "spin_in_its_sphere_in_HSE06": {"p": 0.001, "d": 0.001}, "isotropic_a_MHz": {"HSE06": 7.59, "DD-PBE0": 8.51, "r²SCAN": 9.51, "PBEsol": 12.3, "PBEsol on the mesh": 11.3}, "axial_b_MHz": {"HSE06": 0.81, "DD-PBE0": 0.88, "r²SCAN": 0.95, "PBEsol": 1.11, "PBEsol on the mesh": 1.13}, "principal_values_in_HSE06_MHz": [9.22, 6.93, 6.64], "axis_of_b_in_HSE06": "0.85 -0.33 0.41", "quadrupole_coupling_eQVzz/h_MHz": {"HSE06": -9.54, "DD-PBE0": -9.47, "r²SCAN": -9.29, "PBEsol": -9.13, "PBEsol on the mesh": -9.14}, "η_in_HSE06": 0.88}, {"nucleus": "¹⁴N", "count": 1, "place_Å": "-1.53 -1.06 4.32", "from_the_nearest_atom_with_the_most_spin_Å": 3.84, "neighbours": "4 Ga at 1.88 to 1.95 Å", "spin_on_each_atom": {"HSE06": 0.029, "DD-PBE0": 0.03, "r²SCAN": 0.033, "PBEsol": 0.035, "PBEsol on the mesh": 0.035}, "spin_in_its_sphere_in_HSE06": {"s": 0.002, "p": 0.021}, "isotropic_a_MHz": {"HSE06": 5.68, "DD-PBE0": 5.7, "r²SCAN": 7.06, "PBEsol": 6.25, "PBEsol on the mesh": 6.24}, "core's_part_of_a_in_HSE06_MHz": -1.52, "axial_b_MHz": {"HSE06": 1.64, "DD-PBE0": 1.7, "r²SCAN": 1.81, "PBEsol": 1.87, "PBEsol on the mesh": 1.86}, "principal_values_in_HSE06_MHz": [8.96, 4.06, 4.01], "axis_of_b_in_HSE06": "-0.44 -0.26 0.86", "quadrupole_coupling_eQVzz/h_MHz": {"HSE06": 0.65, "DD-PBE0": 0.65, "r²SCAN": 0.64, "PBEsol": 0.61, "PBEsol on the mesh": 0.6}, "η_in_HSE06": 0.32}, {"nucleus": "⁶⁹Ga", "count": 1, "place_Å": "0.10 -0.14 4.88", "from_the_nearest_atom_with_the_most_spin_Å": 3.95, "neighbours": "4 N at 1.94 to 1.96 Å", "spin_on_each_atom": {"HSE06": -0.001, "DD-PBE0": 0.0, "r²SCAN": -0.001, "PBEsol": 0.0, "PBEsol on the mesh": 0.0}, "isotropic_a_MHz": {"HSE06": -7.79, "DD-PBE0": -7.7, "r²SCAN": -7.74, "PBEsol": -7.87, "PBEsol on the mesh": -7.94}, "axial_b_MHz": {"HSE06": 0.48, "DD-PBE0": 0.49, "r²SCAN": 0.54, "PBEsol": 0.53, "PBEsol on the mesh": 0.52}, "principal_values_in_HSE06_MHz": [-8.45, -8.1, -6.82], "axis_of_b_in_HSE06": "-0.41 0.03 0.91", "quadrupole_coupling_eQVzz/h_MHz": {"HSE06": 6.23, "DD-PBE0": 6.21, "r²SCAN": 5.99, "PBEsol": 6.05, "PBEsol on the mesh": 5.9}, "η_in_HSE06": 0.73}], "agreement_between_methods": {"about": "Each is against HSE06. The overlap is 1 − Σ|s − s′|/Σ(|s| + |s′|) over all atoms, and is 1 where their spins are the same. The counts and the mean are over the shells above that have a principal value of 5 MHz or more in HSE06, and the mean is of the changes' sizes, in the principal value whose axis lies nearest to that of HSE06's largest.", "DD-PBE0": {"overlap_of_the_atoms'_spins": 0.99, "shells_with_the_same_sign_of_a": "8 of 8", "same_strongest_shell": true, "mean_change_in_the_largest_principal_value_percent": 5}, "r²SCAN": {"overlap_of_the_atoms'_spins": 0.98, "shells_with_the_same_sign_of_a": "8 of 8", "same_strongest_shell": true, "mean_change_in_the_largest_principal_value_percent": 16}, "PBEsol": {"overlap_of_the_atoms'_spins": 0.94, "shells_with_the_same_sign_of_a": "8 of 8", "same_strongest_shell": true, "mean_change_in_the_largest_principal_value_percent": 30}}, "host_crystal": {"space_group": "P6_3mc", "primitive_cell_Å": ["3.1839 0.0000 0.0000", "-1.5920 2.7574 0.0000", "0.0000 0.0000 5.1846"], "supercell_matrix": [[3, -1, 1], [-2, -3, 2], [1, -2, -2]], "nearest_image_Å": 12.6}, "run_times": ["a rough start in PBEsol or PBEsol+U, an HSE06 relaxation, and the couplings in HSE06 and then in the three other methods, and in PBEsol on a mesh, in VASP (157 atoms): 11,477 s on 32 vCPUs (Intel Xeon)."]}